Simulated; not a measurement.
{"formula": "Ca2Pt3Al5", "space_group": "Cmc2_1", "property": "relaxed structure and formation energy", "method": {"name": "r²SCAN", "program": "dft", "known_error": "On alloys and other crystals with few anions or none in our tests, it missed measured formation enthalpies by 0.05 eV per atom and volumes by 1.5% on average. Its competing phases and elements may have used any of our builds. Put on one zero, their energies agreed within 0.13 meV per atom in nine of ten, but about one magnetic run in fifty ended in another state."}, "notes": ["A learned potential took the relaxation's first steps, and DFT finished it. No distortion of lower symmetry was looked for, except any that an order of spins or orbitals brings, so the crystal may be unstable against one.", "The values with spin–orbit coupling rest on a further run, with no atom moved. All the others leave it out.", "The hull is built from a list of measured and predicted phases of these elements, in the same method. Most of those were relaxed by a learned potential and then loosely by DFT, which in a few left the potential's cell as it was.", "In our tests the cohesive energies of 22 transition metals missed by 0.4 eV per atom on average, and a compound carries its elements' errors in proportion.", "The states at the Fermi level are averaged over about 0.1 eV.", "A label such as Ca1 counts that element's sites, in the structure's order.", "The formation energy is relative to fcc Ca, fcc Pt and fcc Al.", "Our list of phases has no other structure of this formula, so none was compared."], "structure": {"cell": {"a": 4.303, "b": 24.906, "c": 6.803}, "sites": [["Ca", "4a", 0, 0.0204, 0], ["Ca", "4a", 0, 0.3241, 0.054], ["Pt", "4a", 0, 0.1091, 0.751], ["Pt", "4a", 0, 0.2726, 0.5745], ["Pt", "4a", 0, 0.4482, 0.7866], ["Al", "4a", 0, 0.1005, 0.3697], ["Al", "4a", 0, 0.2066, 0.8727], ["Al", "4a", 0, 0.2125, 0.2687], ["Al", "4a", 0, 0.3731, 0.5121], ["Al", "4a", 0, 0.4447, 0.1687]], "relaxed_in": "r²SCAN", "before_relaxation": {"source": "a calculated one from the Alexandria database", "space_group": "Cmc2_1", "cell": {"a": 4.325, "b": 25.05, "c": 6.827}, "sites": [["Ca", "4a", 0, 0.0198, 0], ["Ca", "4a", 0, 0.3241, 0.0521], ["Pt", "4a", 0, 0.1091, 0.7507], ["Pt", "4a", 0, 0.2725, 0.5693], ["Pt", "4a", 0, 0.4484, 0.7868], ["Al", "4a", 0, 0.1015, 0.3652], ["Al", "4a", 0, 0.2071, 0.8671], ["Al", "4a", 0, 0.2115, 0.2652], ["Al", "4a", 0, 0.3733, 0.5138], ["Al", "4a", 0, 0.4451, 0.1713]]}}, "values": {"formation_energy_eV_per_atom": -0.928, "energy_above_hull_meV_per_atom": 66, "cohesive_energy_eV_per_atom": 4.84, "band_gap_eV": 0.0, "states_at_fermi_level_per_eV_per_atom": 0.43, "unenhanced_sommerfeld_coefficient_mJ_per_K2_per_mol_of_atoms": 1.02, "density_g_per_cm3": 7.29, "volume_Å3_per_atom": 18.23, "magnetic_order": "none", "formation_energy_with_spin_orbit_eV_per_atom": -0.918, "band_gap_with_spin_orbit_eV": 0.0, "states_at_fermi_level_with_spin_orbit_per_eV_per_atom": 0.44, "dimensions_of_bonding": 3, "is_polar": true, "nearest_neighbours_Å": {"Pt–Al": 2.53, "Ca–Pt": 2.78}, "neighbours": {"Ca1": "5 Pt (1 at 2.78, 2 at 3.01 and 2 at 3.16 Å), 8 Al at 3.08 to 3.42 Å and 2 Ca at 3.55 Å", "Ca2": "4 Pt (2 at 3.03 and 2 at 3.23 Å) and 10 Al at 3.04 to 3.35 Å", "Pt1": "6 Al (1 at 2.57, 3 at 2.60 and 2 at 2.83 Å) and 3 Ca (1 at 2.78 and 2 at 3.03 Å)", "Pt2": "7 Al at 2.54 to 2.61 Å and 2 Ca at 3.23 Å", "Pt3": "5 Al at 2.53 to 2.79 Å and 4 Ca (2 at 3.01 and 2 at 3.16 Å)", "Al1": "3 Pt (2 at 2.53 and 1 at 2.60 Å), 3 Al (1 at 2.87 and 2 at 3.17 Å) and 4 Ca (2 at 3.12, 1 at 3.14 and 1 at 3.21 Å)", "Al2": "4 Pt (1 at 2.57, 2 at 2.60 and 1 at 2.61 Å), 5 Al (1 at 2.70, 2 at 3.03 and 2 at 3.08 Å) and 3 Ca (2 at 3.15 and 1 at 3.17 Å)", "Al3": "3 Pt (2 at 2.55 and 1 at 2.56 Å), 4 Al (1 at 2.70, 1 at 2.87 and 2 at 3.03 Å) and 3 Ca (2 at 3.04 and 1 at 3.14 Å)", "Al4": "4 Pt (1 at 2.54, 1 at 2.64 and 2 at 2.83 Å), 5 Al (1 at 2.94, 2 at 3.08 and 2 at 3.31 Å) and 3 Ca (1 at 3.35 and 2 at 3.42 Å)", "Al5": "4 Pt (3 at 2.60 and 1 at 2.79 Å), 3 Al (1 at 2.94 and 2 at 3.17 Å) and 5 Ca (2 at 3.08, 1 at 3.10 and 2 at 3.23 Å)"}, "lowest_mixture_of_other_formulas": [{"formula": "CaPt3Al5", "space_group": "Pnma", "share_of_atoms": 0.45, "formation_energy_eV_per_atom": -1.036, "structure_is_by_analogy": true}, {"formula": "CaPtAl2", "space_group": "Cmcm", "share_of_atoms": 0.4, "formation_energy_eV_per_atom": -0.933, "structure_is_by_analogy": true}, {"formula": "CaPtAl", "space_group": "Pnma", "share_of_atoms": 0.15, "formation_energy_eV_per_atom": -1.034, "structure_is_from": "the Materials Project"}], "energy_above_that_mixture_meV_per_atom": 66}, "notes_on_the_results": {"notes": ["No lower state came from starting with parallel spins."]}, "run_times": {"relaxation_and_ground_state": ["The learned potential PET-MAD, first guess at the structure, which DFT may not use (20 atoms): 17 s on 4 vCPUs (AMD EPYC).", "r²SCAN single point (20 atoms, 36 k-points, spin-polarised): 62 s on 4 vCPUs (Intel Xeon).", "r²SCAN single point, 4 runs (20 atoms): from 12 s (135 k-points, spin-polarised, light settings) to 21 s (288 k-points) on 16 vCPUs, summing to 67 s.", "r²SCAN relaxation (20 atoms, 120 k-points, 5 steps): 40 s on 16 vCPUs (Intel Xeon).", "r²SCAN single point with band energies (20 atoms, 120 k-points, bands at 123 k-points): 67 s on 16 vCPUs (Intel Xeon).", "r²SCAN single point with density of states (20 atoms, 100 k-points, 800-point k-mesh for the density of states): 18 s on 16 vCPUs (AMD EPYC).", "r²SCAN+SOC single point with density of states (20 atoms, 100 k-points, 800-point k-mesh for the density of states): 2.0 min on 16 vCPUs (AMD EPYC).", "Together these used 88 vCPU-minutes."]}}